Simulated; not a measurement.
{"property": "capture of carriers at a defect's level", "host": "bixbyite In₂O₃", "formula": "In2O3", "space_group": "Ia-3", "defect": "N on a site of O next to an interstitial F", "symbol": "N_O–F_i", "level": "(+3/+2)", "method": "Every value is calculated by DFT, and not measured, in our plane-wave PAW DFT code. Each is under its method's name: the screened hybrid HSE06; DD-r²SCAN, which is r²SCAN with a share of 1/ε∞ = 0.232 of unscreened exact exchange; the middle-range hybrid HISS; or plain r²SCAN, whose gap is too narrow. The cell has 160 sites, on r²SCAN's lattice, with one mean-value k-point and smooth cutoffs centred on 510 eV (HSE06 and HISS) and 570 eV (DD-r²SCAN and r²SCAN). Each charge's start came from a search of many sites, shapes and spins in r²SCAN and HSE06, on an earlier build. HSE06 relaxed those starts. To find two states that a downhill path joins, one charge's structure is then given the other charge and relaxed. Each method relaxed both states at those spins, and followed each along the line through the minima, with closed shells kept unpolarised. Lower electronic states were searched for at both minima's structures, and not at the other points. The points take a looser SCF tolerance than the default, which moved a test's energy by under 0.2 meV. Where the carrier leaves its orbital on the defect, the difference of the two curves is extended as a straight line. Levels have Kumagai and Oba's correction (Phys. Rev. B 89, 195205), and count from that method's own band edges. The ions beyond the cell are added, as a second vibration that a point charge displaces, to the relaxation energies, Huang–Rhys factors, light, barriers and cross-sections. Cross-sections follow Alkauskas, Yan and Van de Walle (Phys. Rev. B 90, 075202), on each method's anharmonic curves. All take HSE06's electron–phonon coupling with the bands within 26 meV of the edge, uncorrected for the cell's charge, and a point charge's Sommerfeld factor at HSE06's harmonic mean mass. That analysis is by our own code. There is no spin–orbit coupling, dispersion term, vibrational entropy or narrowing of the gap by vibrations.", "lab_check": {"result": "This kind missed most of the marks that were set before it was compared with measurements. Only its levels passed. The figures are HSE06's, mostly for Si, Ge and GaN, and no gate oxide or silicon nitride was checked.", "levels": "Passed in HSE06 and DD-r²SCAN, and missed in the other two. 55 of 57 were found, and missed by 0.13 eV on average (10% of the gap), and by up to 0.67. DD-r²SCAN's missed by 0.13, HISS's by 0.18 and r²SCAN's by 0.28. Differences within a host missed by 0.14 eV, which is 90% of their mean size, though those over 0.2 eV had the right sign in 93% of pairs. The only three in oxides (Ga₂O₃ and ZnO) were all about 0.4 eV too shallow (34 to 71% of their depth). HSE06's gaps of GaN and AlN are 8% too narrow, and the other hybrids' 5 to 16% too wide. Oxides' gaps may be further off.", "relaxation_energies": "Missed. 20 were too large by 0.17 eV on average (53% of the measured mean), as an offset and not a factor, and the other hybrids' were larger still. In GaN about 0.07 eV of that comes from how the measured ones are defined. Changes within a host were good to 28%, and those over 0.1 eV had the right sign in 96% of pairs. Ten phonon energies were 37% too low, largely as they leave out the ions beyond the cell.", "light": "Missed. All 16 energies were too low, by 0.45 eV on average (17%; DD-r²SCAN's missed by 12% and HISS's by 11%) and by up to 1.3 in ZnO, though changes over 0.2 eV within a host all had the right sign. Ten widths in GaN were within 11% on average, but their order was unreliable.", "cross_sections": "Missed badly. 30 of 44 got a value. The 16 that release under three times their relaxation energy were off by a median factor of 10, and by up to 10⁵. The other 14 were off by a median factor of about 6,000, and by up to 10¹⁰ or more, nearly all too low, as were all 7 at attractive centres.", "barriers": "Missed. The cross-sections' own had a value for only 11, which missed by 0.02 eV on average, or as much as their size. Of the 16 classical barriers on the curves, 8 were under 0.1 eV, and the rest were 0.12 to 2.3 eV. So a high barrier or a small cross-section here doesn't show that the real capture is slow."}, "known_error": "A random sample, of 69 levels of 25 defects, was repeated in HSE06 in a cell about twice as large, at one k-point. In gaps over 2 eV the levels moved by 0.3% of the gap on average, the relaxation energies by 1.5% of their mean and the barriers by 5% of theirs. In narrower gaps those were 1.3%, 7% and 27%, the last mostly in a few cases. Cross-sections typically moved under twofold, but at worst by over 10⁵ (in Ge). By the later, fuller set of those repeats, about one in nine distances between the minima, and one in seven Huang–Rhys factors, moved by 10% or more. Searching 26 crossings in all coordinates changed their barriers by about 20% of their mean, and lowered 5 by over 0.1 eV. In a small cell, VASP's HSE06 repeated 172 sums of the two relaxation energies to 0.3% of their mean in the wider gaps, and to 0.5% in the narrower. In one more it ended in another electronic state, and was 55% higher. A barrier that rests on an extended curve is rough. Searching 61 defects again, with three times the random moves, found a lower state at 7 of their 183 stable charges (4%).", "definitions": "Q is the mass-weighted distance along the straight line from the higher charge's minimum (x = 0) to the lower's (x = 1). A charge's relaxation energy is its energy at the other's structure above its own minimum. Its phonon energy is from the cell's curvature along Q about that minimum, and its Huang–Rhys factor counts the phonons in its relaxation. A barrier on the curves is the least classical energy at which the two states meet, with the carrier at its band's edge. Tunnelling or a crossing off the line can make a real activation energy far lower, and a repulsive centre's field adds to it. Marcus's is (released − λ)²/4λ, for the mean relaxation energy λ, where the two are within twofold. A capture is inverted if it releases more than the final charge's relaxation energy. Light's energies are vertical ones, between the level and that band's edge. They're given where they lie in the gap and both charges keep the carrier on the defect, and don't show that it glows. A width is at half height, for a Gaussian. It takes one vibration along the line for all those in the cell, and so is narrower than they would give wherever soft and stiff ones both take part. A cross-section is for direct capture by many phonons alone, into one final structure, and is the coefficient over √(3kT/m), with the density-of-states mass. It leaves out capture through excited or hydrogen-like states, other vibrations, Auger capture and light, so a real one can be far larger. The carrier is taken to be in its band, though many oxides trap holes by themselves. A host's atom between the sites, with an empty site beside it, has sometimes just swung aside by about 1 Å, with its bonds whole. A small v is a vacancy.", "notes_with_values_in_HSE06_unless_they_name_another_method": ["In this host HSE06 traps a hole with no defect, about 0.12 eV from its band's edge. So a defect binds one only by as much as its level is deeper than that.", "Some of these results are doubtful; see the notes after them."], "band_gap_eV": {"HSE06": 2.6, "DD-r²SCAN": 3.52, "HISS": 3.55, "r²SCAN": 1.67}, "level_above_valence_band_eV": {"HSE06": 2.38, "DD-r²SCAN": 2.9, "HISS": 3.07, "r²SCAN": 1.58}, "distance_between_the_minima_u½Å": {"HSE06": 2.34, "DD-r²SCAN": 2.97, "HISS": 3.08, "r²SCAN": 1.93}, "longest_move_of_an_atom_Å": {"HSE06": 0.16, "DD-r²SCAN": 0.19, "HISS": 0.21, "r²SCAN": 0.13}, "part_of_each_relaxation_energy_from_ions_beyond_the_cell_eV": 0.22, "states": [{"charge": 3, "net_spin_μB": 1, "structure_in_HSE06": "One F lies between the sites, with 4 In at 2.17 to 2.27 Å and 6 O at 2.46 to 2.62 Å. One N lies between the sites, with 2 O at 1.33 to 1.34 Å and 1 In at 2.35 Å. A 4-fold site of O is empty, 3.93 Å from the F and 6.11 Å from the N. Those two atoms are 4.30 Å apart. Of the host's other atoms, these have drawn apart: In–O from 2.18 to 3.02 Å and O–In from 2.23 to 3.00 Å.", "relaxation_energy_eV": {"HSE06": 0.57, "DD-r²SCAN": 0.8, "HISS": 0.88, "r²SCAN": 0.43}, "phonon_energy_meV": {"HSE06": 22, "DD-r²SCAN": 23, "HISS": 24, "r²SCAN": 21}, "Huang_Rhys_factor": {"HSE06": 18.0, "DD-r²SCAN": 28.0, "HISS": 31.0, "r²SCAN": 13.0}}, {"charge": 2, "net_spin_μB": 2, "structure_in_HSE06": "One F lies between the sites, with 4 In at 2.18 to 2.28 Å and 6 O at 2.45 to 2.60 Å. One N lies between the sites, with 2 O at 1.33 to 1.34 Å and 1 In at 2.34 Å. A 4-fold site of O is empty, 3.93 Å from the F and 6.09 Å from the N. Those two atoms are 4.29 Å apart. Of the host's other atoms, these have drawn apart: In–O from 2.18 to 3.01 Å and O–In from 2.23 to 3.04 Å.", "relaxation_is_a_rough_one_from_an_extended_curve_in": "HSE06, DD-r²SCAN, HISS and r²SCAN", "relaxation_energy_eV": {"HSE06": 0.46, "DD-r²SCAN": 0.7, "HISS": 0.78, "r²SCAN": 0.3}, "phonon_energy_meV": {"HSE06": 14, "DD-r²SCAN": 20, "HISS": 21, "r²SCAN": 11}, "Huang_Rhys_factor": {"HSE06": 20.0, "DD-r²SCAN": 27.0, "HISS": 30.0, "r²SCAN": 10.0}}], "electron_capture": {"reaction": "N_O–F_i(+3) + e⁻ → N_O–F_i(+2)", "centre": "attractive", "energy_released_eV": {"HSE06": 0.23, "DD-r²SCAN": 0.62, "HISS": 0.47, "r²SCAN": 0.09}, "barrier_rests_on_an_extended_curve_in": "HSE06, DD-r²SCAN, HISS and r²SCAN", "barrier_on_the_curves_eV": {"HSE06": 0.03, "DD-r²SCAN": 0.0, "HISS": 0.03, "r²SCAN": 0.04}, "Marcus's_barrier_eV": {"HSE06": 0.04, "DD-r²SCAN": 0.01, "HISS": 0.04, "r²SCAN": 0.05}, "absorbed_light_that_frees_the_carrier_eV": {"HSE06": 0.79, "DD-r²SCAN": 1.42, "HISS": 1.36, "r²SCAN": 0.52}, "no_cross_section": "No usable electron–phonon coupling was obtained."}, "hole_capture": {"reaction": "N_O–F_i(+2) + h⁺ → N_O–F_i(+3)", "centre": "repulsive", "energy_released_eV": {"HSE06": 2.38, "DD-r²SCAN": 2.9, "HISS": 3.07, "r²SCAN": 1.58}, "barrier_rests_on_an_extended_curve_in": "r²SCAN", "Marcus's_barrier_eV": {"HSE06": 1.7, "DD-r²SCAN": 1.55, "HISS": 1.52, "r²SCAN": 1.0}, "emitted_light_eV": {"HSE06": 1.81, "DD-r²SCAN": 2.1, "HISS": 2.19, "r²SCAN": 1.15}, "its_width_at_0_K_eV": {"HSE06": 0.4, "DD-r²SCAN": 0.42, "HISS": 0.44, "r²SCAN": 0.37}, "doubts_on_the_cross_section": "In HSE06 the capture releases over three times its relaxation energy, where one vibration gives far too little, and other routes usually take over. The coupling along the line is very weak, as it is where symmetry forbids it, so other vibrations, or a band just past the edge, may carry the capture. A point charge overstates the repulsion of so heavy or weakly screened a carrier.", "direct_multiphonon_cross_section_at_300_K_cm²": {"HSE06": "under 1e-24", "DD-r²SCAN": "under 1e-24", "HISS": "under 1e-24", "r²SCAN": "under 1e-24"}, "in_HSE06": {"coupling_eV_per_u½Å": 0.0021, "coupling_taken_at": "N_O–F_i(+2)", "Sommerfeld_factor_at_300_K": 2.3e-10}}, "agreement_between_methods": {"the_level_lies": {"in the gap's upper half": "HSE06, DD-r²SCAN, HISS and r²SCAN"}, "the_lower_barrier_on_the_curves_is": {"the electron's": "HSE06, DD-r²SCAN, HISS and r²SCAN"}, "the_electron's_capture_is": {"not inverted": "HSE06, DD-r²SCAN, HISS and r²SCAN"}, "the_hole's_capture_is": {"inverted": "HSE06, DD-r²SCAN, HISS and r²SCAN"}, "range_of_λ_among_the_hybrids_as_percent_of_its_mean": 45}, "atoms_in_HSE06": {"orbital_that_takes_the_carrier": "By Löwdin's projections at x = 0.75 and one k-point, which can make like atoms differ, it has 11% on In5 (mostly p), 7% on In6 (mostly p) and 5% on In7 (mostly p), and 26% on the half of the atoms that is furthest from the defect.", "bonds_and_near_distances_that_change_most_Å_from_+3_to_+2": ["In11–O9 2.539 → 2.351", "In5–O10 2.134 → 2.185", "O7–In9 2.264 → 2.219", "In10–O6 2.288 → 2.246", "In8–O8 2.260 → 2.221", "In3–O5 2.293 → 2.255"], "columns": "atom | place at x = 0, in Å from the defect's middle | move to x = 1, in Å | moments at x = 0 and 1, in μB | Bader charges likewise", "nearest_atoms": ["F1 | -1.16 -0.15 1.42 | -0.01 0.01 0.00 | 0.00 0.00 | -0.81 -0.81", "N1 | 2.23 -2.38 0.02 | -0.01 0.01 -0.01 | 0.57 0.57 | 0.19 0.19", "O1 | 2.29 -3.08 1.15 | -0.01 0.01 -0.01 | 0.16 0.16 | -0.83 -0.84", "O2 | 3.20 -2.81 -0.81 | -0.02 0.01 -0.01 | 0.16 0.16 | -0.84 -0.84", "In1 | -2.29 1.20 0.16 | 0.00 0.02 -0.02 | 0.00 0.05 | 1.99 1.95", "In2 | -2.54 -1.56 2.51 | 0.00 0.00 0.00 | 0.00 0.00 | 2.02 2.02", "In3 | 0.23 0.93 2.83 | 0.00 0.01 -0.01 | 0.00 0.01 | 2.02 2.02", "In4 | 0.14 -1.33 -0.03 | -0.01 0.00 -0.01 | 0.01 0.02 | 2.02 2.01", "In5 | -2.72 3.53 -2.67 | 0.10 -0.04 0.04 | 0.00 0.14 | 1.90 1.73", "In6 | 0.38 0.91 -2.39 | -0.07 0.07 0.03 | 0.00 0.10 | 1.92 1.82", "In7 | 0.43 3.64 0.12 | -0.05 -0.01 -0.05 | 0.00 0.08 | 1.92 1.85", "O3 | -1.08 -0.71 3.81 | 0.00 0.01 0.00 | 0.00 0.00 | -1.29 -1.29", "O4 | -3.57 -0.25 0.92 | 0.00 0.00 0.00 | 0.00 0.00 | -1.30 -1.31", "O5 | -0.66 2.25 1.19 | 0.01 0.00 0.03 | 0.00 0.02 | -1.29 -1.29", "O6 | -1.16 0.05 -1.19 | -0.03 -0.06 0.01 | 0.00 0.03 | -1.29 -1.30", "O7 | -3.58 2.09 -1.38 | -0.07 -0.02 0.01 | 0.00 0.04 | -1.29 -1.29", "O8 | 1.52 2.22 -1.04 | 0.05 0.01 0.01 | 0.00 0.03 | -1.30 -1.30", "O9 | -1.00 4.29 -3.47 | -0.02 0.11 -0.12 | 0.00 0.05 | -1.31 -1.31", "In8 | 2.81 0.66 -0.03 | -0.01 0.01 -0.01 | 0.01 0.02 | 1.98 1.97", "In9 | -4.80 0.96 -2.91 | 0.00 0.00 0.01 | 0.00 0.01 | 1.98 1.97", "In10 | -1.94 -1.56 -2.61 | 0.00 -0.01 0.00 | 0.00 0.01 | 1.98 1.97", "O10 | -3.81 4.94 -3.83 | 0.02 -0.04 0.03 | 0.00 0.00 | -1.31 -1.32", "In11 | -2.27 5.72 -5.14 | 0.02 -0.02 0.03 | 0.00 0.01 | 1.97 1.97"]}, "curves_in_HSE06": {"columns": "x | Q in u½Å | the cell's energy in eV above its own minimum, of N_O–F_i(+3) | of N_O–F_i(+2). Brackets mark a point that the curve leaves out, as one charge's electrons are changing their state there or before it, and a dash one that wasn't obtained.", "points": ["-2.86 | -6.70 | 2.603 | (2.755)", "-2.10 | -4.91 | 1.400 | (1.564)", "-1.36 | -3.19 | 0.595 | (0.761)", "-0.65 | -1.51 | 0.136 | (0.282)", "0.00 | 0.00 | 0.000 | (0.079)", "0.25 | 0.58 | 0.021 | (0.044)", "0.50 | 1.17 | 0.084 | (0.021)", "0.75 | 1.75 | 0.191 | 0.006", "1.00 | 2.34 | 0.343 | 0.000", "2.23 | 5.21 | 1.791 | 0.383", "2.48 | 5.81 | 2.257 | 0.611", "3.08 | 7.21 | (3.581) | 1.426", "3.65 | 8.55 | – | 2.640"]}, "host_crystal": {"primitive_cell_Å": ["5.0785 5.0785 5.0785", "5.0785 -5.0785 -5.0785", "-5.0785 5.0785 -5.0785"], "supercell_matrix": [[-1, 1, 0], [-1, -1, -2], [-1, -2, -1]], "nearest_image_Å": 14.4, "means_over_directions_in_r²SCAN": {"optical_permittivity": 4.31, "static_permittivity": 10.5, "mean_longitudinal_optical_phonon_meV": 70}, "masses_of_one_band_and_valley_in_HSE06": {"electron": {"density_of_states": 0.22, "harmonic_mean": 0.22}, "hole": {"density_of_states": 5.0, "harmonic_mean": 4.4}}}, "notes_on_the_results": {"notes_with_values_in_HSE06_unless_they_name_another_method": ["In N_O–F_i(+3), N has left its site.", "The search for starts, in HSE06 or r²SCAN, met a state well under its own lowest N_O–F_i(+3), at this charge or another, in which the host had rearranged further or another defect had formed. That state wasn't taken as a start.", "This N_O–F_i(+2) lies 2.42 eV above the lowest that was found at that charge, which is no longer the defect as it's named. The level between the two charges' lowest states is at -0.05 eV from the valence band's edge.", "In N_O–F_i(+2), N has left its site.", "N_O–F_i(+2) is never the lowest charge among the forms that keep its name (a negative U), by at least 0.01 eV: +3 and +1 are equal at 1.10 eV from the valence band's edge.", "The search for starts, in HSE06 or r²SCAN, met a state well under its own lowest N_O–F_i(+2), at this charge or another, in which the host had rearranged further or another defect had formed. That state wasn't taken as a start.", "In r²SCAN the carrier's orbital reaches across much of the cell, so its values may depend on the cell's size."]}, "run_times": ["HSE06 relaxation and search for lower electronic states in our DFT code, 4 runs (161 atoms): 26 to 63 s each on one H100.", "HSE06 in our DFT code: both charges' relaxations, the points of both curves, and the searches for lower electronic states (161 atoms): 238 s on one H100.", "HSE06 relaxation of the perfect supercell, and band edges in the primitive cell, in our DFT code (160 atoms): 18 s on one H200.", "HSE06 electron–phonon couplings with the band edges in our DFT code (161 atoms): 167 s on one H100.", "DD-r²SCAN in our DFT code: both charges' relaxations, the points of both curves, and the searches for lower electronic states (161 atoms): 344 s on one H100.", "DD-r²SCAN relaxation of the perfect supercell, and band edges in the primitive cell, in our DFT code (160 atoms): 16 s on one H100.", "HISS in our DFT code: both charges' relaxations, the points of both curves, and the searches for lower electronic states (161 atoms): 359 s on one H100.", "HISS relaxation of the perfect supercell, and band edges in the primitive cell, in our DFT code (160 atoms): 38 s on one H200.", "r²SCAN in our DFT code: both charges' relaxations, the points of both curves, and the searches for lower electronic states (161 atoms): 1,657 s on 32 vCPUs (Intel Xeon Platinum 8488C).", "r²SCAN relaxation of the perfect supercell, and band edges in the primitive cell, in our DFT code (160 atoms): 84 s on 32 vCPUs (Intel Xeon)."]}